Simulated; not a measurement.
{"formula": "AgMn2InS4", "space_group": "I-42m", "property": "magnetic ground state among collinear orders", "method": {"name": "r²SCAN", "program": "dft", "known_error": "On insulators without a U in our tests, it told rightly whether a magnet has a net moment or is an antiferromagnet in 124 of 135, missed measured ordered moments by 0.4 μB on average, and gave an order to 9 of 22 that really have none. Its competing phases and elements may have used one too. Put on one zero, their energies agreed within 0.13 meV per atom in nine of ten, but about one magnetic run in fifty ended in another state."}, "notes": ["The moments are spins alone, and a site's is that within a sphere whose radius is about 0.4 of its atom's shortest bond."], "caution": "Some of these results are doubtful; see the notes after them.", "values": {"magnetic_order": "antiferromagnetic", "kind_of_order_is_decided_in_this_method": true, "net_moment_μB_per_formula_unit": 0.0, "site_moments_μB": {"Mn": [4.15, -4.15]}, "list_of_orders": [{"order": "the ground state's order (spins opposed in all of the Mn–Mn pairs at 4.07 Å and all at 5.61 Å)", "energy_meV_per_magnetic_atom": -93}, {"order": "spins opposed in all of the Mn–Mn pairs at 4.07 Å and none at 5.61 Å", "energy_meV_per_magnetic_atom": -87}, {"order": "spins opposed in half of the Mn–Mn pairs at 4.07 Å and none at 5.61 Å", "energy_meV_per_magnetic_atom": -52}, {"order": "spins opposed in half of the Mn–Mn pairs at 4.07 Å and half at 5.61 Å", "energy_meV_per_magnetic_atom": -51}, {"order": "parallel spins", "energy_meV_per_magnetic_atom": 0}]}, "structure": {"cell": {"a": 5.713, "c": 11.222}, "sites": [["Ag", "2a", 0, 0, 0], ["Mn", "4d", 0, 0.5, 0.25], ["In", "2b", 0, 0, 0.5], ["S", "8i", 0.2442, 0.2442, 0.367]], "relaxed_in": "r²SCAN", "starting_structure": "a calculated one from the Alexandria database"}, "ground_state": {"method": "r²SCAN", "program": "dft", "energy_above_hull_meV_per_atom": 3}, "notes_on_the_results": {"notes": ["By their coarse meshes of k-points, the list's energies can be several meV off.", "Spins are opposed in all of the Mn–Mn pairs at 4.04 Å and in all at 5.61 Å. The spins form alternating (101) layers, 2.5 Å apart.", "This is the lowest state found from seven collinear starts. The list's distances and energies, per Mn, are from rougher runs with fewer k-points, on the structure relaxed from parallel spins. With the two compared states relaxed and with the full k-points, this state lies 99 meV per Mn below parallel spins. The list leaves out further states, from −45 up.", "Without a U, the gap in r²SCAN of a compound with moments on an open d shell can be several times too narrow."]}}